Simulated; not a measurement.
{"formula": "Cs3Ba2NpSe6", "space_group": "C2/m", "property": "electric field gradients and quadrupole couplings", "method": {"name": "r²SCAN+rVV10", "program": "dft", "known_error": "In our tests on 74 crystals, none a known magnet or with a U, 83 quadrupole couplings lay typically 10% from the measured ones, but small ones can be far off, and in four salts with nearly degenerate d orbitals Fe's Mössbauer splittings were mostly 1.6 to 3 times too large."}, "notes": ["The gradients are for atoms at rest. Vzz is the tensor's principal value of largest size. A coupling is the size of eQVzz/h, for the isotope's tabulated quadrupole moment Q (Stone, IAEA, INDC(NDS)-0833, 2021). A site's number counts its element's sites in the structure's order.", "Spin–orbit coupling is left out, which can move the gradients at and beside Np. In our tests it moved some heavy elements' by next to nothing, and Bi's in Bi₂Se₃ by over half.", "The gradients are those of the magnetic state, whose order, uneven filling of the orbitals or slight distortion can give a site a gradient or an asymmetry that the structure's symmetry forbids. Where it makes a site's atoms differ, the largest is given. An NQR line leaves out the hyperfine field of that order, which would split it.", "The remaining notes are on the crystal's structure and ground state.", "A partly filled 5f shell has several states in r²SCAN, and a calculation can end in one that is up to 0.1 eV per atom above the lowest, with another gap and another ranking of the magnetic orders.", "The ground state's moments on neptunium are the spins alone, without the orbital moments that spin–orbit coupling brings. The real moments on neptunium, and their order, may be quite different, or they may vanish.", "r²SCAN puts the filled 5f levels of neptunium too high and the empty ones too low, so the real gap may be much wider than r²SCAN's.", "With spin–orbit coupling a gap in r²SCAN+rVV10 is usually too narrow, so it needn't be nearer the real one than the gap without.", "r²SCAN+rVV10 can choose the wrong magnetic order, or give one to a crystal that really has none."], "caution": "The crystal's structure or ground state is in some doubt; see the notes after the results.", "structure": {"cell": {"a": 7.93, "b": 13.665, "c": 8.657, "beta": 107.65}, "sites": [["Cs", "2a", 0, 0, 0], ["Cs", "4g", 0, 0.3229, 0], ["Ba", "4h", 0, 0.1655, 0.5], ["Np", "2d", 0, 0.5, 0.5], ["Se", "4i", 0.2805, 0, 0.6998], ["Se", "8j", 0.2091, 0.3555, 0.6945]], "relaxed_in": "r²SCAN+rVV10", "starting_structure": "a calculated one from the Alexandria database"}, "values": {"sites": {"Cs1": {"Vzz_1e21_V_per_m2": -13.0, "asymmetry": 0.2, "isotope": "133Cs", "quadrupole_coupling_size_MHz": 1.08, "highest_NQR_line_MHz": 0.23}, "Cs2": {"Vzz_1e21_V_per_m2": -9.65, "asymmetry": 0.14, "isotope": "133Cs", "quadrupole_coupling_size_MHz": 0.8, "highest_NQR_line_MHz": 0.171}, "Ba": {"Vzz_1e21_V_per_m2": 5.96, "asymmetry": 0.2, "Vzz_axis": "at 61° to its shortest bond (to Se)", "isotope": "137Ba", "quadrupole_coupling_size_MHz": 34.0, "highest_NQR_line_MHz": 17.1}, "Np": {"Vzz_1e21_V_per_m2": null}, "Se1": {"Vzz_1e21_V_per_m2": 6.49, "asymmetry": 0.09}, "Se2": {"Vzz_1e21_V_per_m2": 6.42, "asymmetry": 0.09}}}, "ground_state": {"method": "r²SCAN+rVV10", "program": "dft", "energy_above_hull_meV_per_atom": 22, "magnetic_order": "antiferromagnetic"}, "notes_on_the_results": {"notes": ["In 10²¹ V/m², Vzz comes out as +4.76 (asymmetry 0.35) at Np. That isn't given as a value, since the f shell may be partly filled, and this calculation can't be relied on for which of its orbitals are filled.", "The remaining notes are on the crystal's structure and ground state.", "The ground state's band edges weren't searched for again with spin–orbit coupling, so its gap with that may be too wide."]}, "run_times": {"this_property": ["r²SCAN+rVV10 single point with electric field gradients (24 atoms, 48 k-points, spin-polarised): 2.1 min on 16 vCPUs (Intel Xeon)."]}}